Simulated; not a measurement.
{"property": "core-level binding energies and their shifts (XPS)", "surface": "bare Rh(111)", "species": "CF3 (trifluoromethyl radical), adsorbed whole. Its C is bonded to 1 Rh of the surface.", "structure_from": "r²SCAN+rVV10 in our DFT code relaxed it, after a search with a learned potential. It's the lowest structure found in which the adsorbate stays whole, and its reactions, which may lead lower, weren't searched for. In that functional it lies at -2.42 eV from the clean slab and the free adsorbate.", "series": ["Core levels after adsorption of CFx on bare Rh(111), changing the number of F", "Core levels after adsorption of CF3 on the close-packed faces of bare metals, changing the metal"], "slab": "The slab was cut from the bulk crystal, with 4 atomic layers. The lowest 2 are held at the bulk's places. Here its cell has 64 Rh, C and 3 F in all, on 0.99 nm², which makes 1.01 of the added species per nm².", "definition": "A binding energy is the energy that takes one electron out of that atom's core shell, with the other electrons relaxed and the nuclei held, as in the main line of an X-ray photoelectron spectrum (XPS). It counts from the Fermi level. For a shift from a gas, the clean face's work function is added. A shift is this line less the other, so that a positive one is a higher binding energy. Its initial-state part is the change in the depth of the shell's Kohn–Sham level without a hole, and its final-state part is the rest, which is negative where the hole is better screened. Satellites, multiplets and vibrations are left out.", "method": "Plane-wave PAW DFT in VASP 6.6.1, in r²SCAN, RPBE and PBEsol, all on that one structure, with a cutoff of 450 eV, real-space projectors, Gaussian smearing of 0.15 eV, a Γ-centred 3×3 mesh, and the Coulomb kernel cut off across the vacuum. The PAW files are Rh, C and F. Each energy is the difference of two self-consistent total energies, with and without the hole (ΔSCF). The hole is spherical and has no spin, and the rest of the core is frozen. The runs have no spin. The electron goes to the Fermi level. Our own classical correction, for a charge and its mirror image with the calculated dipole, takes out the repulsion of the hole's periodic images. Charges are Bader's, from critic2, and count the hole's own. They're only a rough guide to a shift, since a hole makes its atom's basin swell, and the border between two atoms of one element moves easily. So a species' gain of Bader electrons overstates what the hole draws from the slab, most of all where its atom is bonded to the surface. A bond here is a distance within about 0.4 Å of the sum of two covalent radii.", "scale": "The calculation gives only differences, so each functional is made to match one measured line of each element, which no shift depends on: C 1s at 290.84 eV in CH4 gas (as given by Wang and Chong, 2025); F 1s at 694.31 eV in HF gas (as given by Beach, 1985); Rh 3d5/2 at 307.2 eV from the Fermi level in rhodium (as given by the X-Ray Data Booklet).", "known_errors": "Our lab check was on faces of metals, clean and with atoms or small molecules. r²SCAN missed 19 measured shifts of the substrate's own top atoms by 0.07 eV on average, or 20% of their mean size (RPBE by 0.06 eV and PBEsol by 0.06 eV), and by 0.1 at most, and had the right sign in 15 of the 15 of 0.2 eV or more. It missed 34 binding energies by 0.20 eV on average, or 0.05% (RPBE by 0.26 eV and PBEsol by 0.27 eV), and by 0.7 at most. In a change of those from one species or surface to another it missed by 0.29 eV, or 23% of the changes' mean size. That met our own marks. It had no case like this one, with such a species on this sort of substrate, so these values' errors may be larger. On the molecules by which we chose the PAW files, r²SCAN's shifts differed on average from those of all-electron PySCF, whose whole core relaxes, by 0.05 eV for C (1%; 10 molecules; 0.03 eV in the final-state part alone) and 0.03 eV for F (3%; 8 molecules; 0.01 eV in the final-state part alone). No all-electron calculation has tested the frozen core of Rh. In tests on Al, Cu or Ru, a line moved by 0.02 eV on average and 0.07 at most with the holes twice as far apart, at the same coverage (6 holes, in PBEsol); by 0.01 eV on average and 0.02 at most with a finer k-mesh (6 holes, in PBEsol); by 0.04 eV on average and 0.14 at most with a cutoff of 600 eV and exact projectors (6 holes, in r²SCAN). At the top of a tall species the holes' distance moved one by 0.11 eV. No thicker slab of a metal was tested. No shift of a surface species from a free molecule was checked against measurements, and such a one also has the error of the face's vacuum level. The lines are for this coverage, and include the field of the species in the other cells. In three PBEsol tests outside metals, a quarter of the coverage moved a line by 0.14 to 0.37 eV, or 14 to 27% of the species' change to the vacuum level. A line also depends on its structure: bonds 0.02 Å shorter moved one molecule's Hf 4f by 0.22 eV.", "substrate": {"about": "Its own lines are of a hole in a supercell of 64 atoms of the bulk crystal, at the slab's calculated lattice. The scales' crystals have lattices of their own, so even a pure metal's line can differ a little from the one that sets its scale.", "binding_energy_eV": {"Rh 3d5/2": {"r²SCAN": 307.22, "RPBE": 307.22, "PBEsol": 307.22}}, "clean_face's_work_function_eV": {"r²SCAN": 5.14, "RPBE": 4.97, "PBEsol": 5.29}, "work_function_with_the_species_in_r²SCAN_eV": 5.59}, "lines": [{"line": "C 1s", "atom": "C1", "which_is": "C in CF3, bonded to 3 F, and to Rh of the surface", "atoms_like_it_with_itself": 1, "bond_lengths_ang": {"F": [1.36, 1.36, 1.36], "surface Rh": [2.01]}, "height_over_the_clean_face's_outermost_heavy_atom_ang": 2.1, "binding_energy_eV": {"r²SCAN": 289.23, "RPBE": 289.08, "PBEsol": 289.17}, "shifts": [{"from": "free CH4's C bonded to 4 H", "eV": {"r²SCAN": 3.53, "RPBE": 3.21, "PBEsol": 3.62}, "initial-state_part_in_r²SCAN_eV": 6.98, "final-state_part_in_r²SCAN_eV": -3.45}], "in_r²SCAN": {"bader_charge_without_and_with_the_hole_e": [1.67, 0.89], "species'_gain_of_bader_electrons_with_the_hole": 0.7, "correction_for_the_hole's_images_already_included_eV": -0.03}}, {"line": "F 1s", "atom": "F2", "which_is": "F in CF3, bonded to C", "atoms_like_it_with_itself": 3, "bond_lengths_ang": {"C": [1.36]}, "height_over_the_clean_face's_outermost_heavy_atom_ang": 2.7, "binding_energy_eV": {"r²SCAN": 685.73, "RPBE": 685.7, "PBEsol": 685.68}, "shifts": [{"from": "free HF's F bonded to H", "eV": {"r²SCAN": -3.44, "RPBE": -3.64, "PBEsol": -3.34}, "initial-state_part_in_r²SCAN_eV": 0.8, "final-state_part_in_r²SCAN_eV": -4.24}], "in_r²SCAN": {"bader_charge_without_and_with_the_hole_e": [-0.68, 0.02], "species'_gain_of_bader_electrons_with_the_hole": 0.46, "correction_for_the_hole's_images_already_included_eV": -0.07}}, {"line": "Rh 3d5/2", "atom": "Rh3", "which_is": "surface Rh bonded to 9 Rh, and to C of the species", "atoms_like_it_with_itself": 1, "bond_lengths_ang": {"Rh": "2.69 to 2.76", "species C": [2.01]}, "height_over_the_clean_face's_outermost_heavy_atom_ang": 0.1, "binding_energy_eV": {"r²SCAN": 307.28, "RPBE": 307.21, "PBEsol": 307.18}, "shifts": [{"from": "the substrate's own line", "eV": {"r²SCAN": 0.06, "RPBE": -0.01, "PBEsol": -0.04}, "initial-state_part_in_r²SCAN_eV": -0.31, "final-state_part_in_r²SCAN_eV": 0.37}], "in_r²SCAN": {"bader_charge_without_and_with_the_hole_e": [0.06, -0.07], "correction_for_the_hole's_images_already_included_eV": 0.0}}], "agreement_of_the_functionals": {"shifts_whose_sign_they_agree_on": 2, "shifts_whose_sign_they_disagree_on": 0, "other_shifts_within_0.1_eV_of_zero_in_one_or_more": 1, "their_mean_span": "0.27 eV, or 11% of the shifts' mean size"}, "clean_face's_top_atoms'_binding_energies_in_r²SCAN_eV": ["Rh bonded to 9 Rh, 0.0 Å deep: 306.79", "Rh bonded to 12 Rh, 2.2 Å deep: 307.41"], "structure": {"about": "In Å, with z along the outward normal. The atoms with lines are numbered, and the rest of the species and the slab's nearest atoms follow.", "cell_ang": [[10.714, 0.0, 0.0], [-5.357, 9.279, 0.0], [0.0, 0.0, 20.0]], "atoms": ["C1 0.00 0.00 0.00", "F2 0.64 -1.07 0.55", "Rh3 0.01 -0.01 -2.01", "F -1.25 -0.01 0.54", "F 0.61 1.10 0.54", "Rh -2.68 -0.01 -2.15", "Rh -1.33 -2.34 -2.16", "Rh 1.35 -2.34 -2.15", "Rh 2.70 -0.01 -2.16", "Rh 1.35 2.31 -2.15", "Rh -1.33 2.32 -2.16", "Rh -1.32 0.76 -4.30", "Rh 0.01 -1.55 -4.30", "Rh 1.35 0.75 -4.30"]}, "run_times": ["the ground state of a slab in VASP, in PBEsol and then RPBE and then r²SCAN (68 atoms): 1,387 s on 16 vCPUs (Intel Xeon).", "a core hole of a slab in VASP, in PBEsol and then RPBE and then r²SCAN, 3 runs (68 atoms): 1,454 to 3,338 s each on 16 vCPUs (AMD EPYC)."]}